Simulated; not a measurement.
{"formula": "InAlW2O8", "space_group": "P-3m1", "property": "lattice thermal conductivity", "of": {"temperature_K": 300}, "method": {"name": "harmonic phonons by finite displacements in r²SCAN+U", "program": "Our DFT code for the forces and phonopy 4.13 for the interpolation, with our own scripts for the force constants and sums", "known_error": "In our tests of r²SCAN, 11 of 136 crystals with a measured structure had an imaginary mode, and in 7 crystals whose lowest mode was at 20i to 73i cm⁻¹, VASP's lay within 9 cm⁻¹ of it."}, "notes": ["The values leave out spin–orbit coupling.", "The remaining notes are on the crystal's structure and ground state.", "In our tests on oxides, the gap in r²SCAN with a U missed measured ones by 0.5 eV on average, and was about as often too wide as too narrow."], "structure": {"cell": {"a": 5.589, "c": 7.242}, "sites": [["In", "1a", 0, 0, 0], ["Al", "1b", 0, 0, 0.5], ["W", "2d", "1/3", "2/3", 0.2703], ["O", "2d", "1/3", "2/3", 0.0298], ["O", "6i", 0.1578, 0.8422, 0.3471]], "relaxed_in": "r²SCAN+U (U = 3 eV on W)", "starting_structure": "a calculated one from the Open Quantum Materials Database"}, "values": {"conductivity_W_per_m_K": null}, "ground_state": {"method": "r²SCAN+U", "program": "our DFT code", "energy_above_hull_meV_per_atom": 119, "magnetic_order": "none"}, "notes_on_the_results": {"notes": ["No conductivity was calculated, since the Boltzmann equation needs every phonon to be real.", "There are imaginary modes at 3 of the 4 wavevectors that were calculated. The lowest calculated mode is 37i cm⁻¹ at M. It has 52% of its kinetic energy on O, 27% on In and 18% on W. O moves furthest. So the crystal would distort at 0 K, unless zero-point motion prevents it. Heat can make such a structure stable, which harmonic phonons can't show. The interpolation between the waves goes down to 56i cm⁻¹, which may be its own error."]}, "run_times": {"this_property": ["Our DFT code, r²SCAN+U single point, 13 runs (12 atoms, 4×4×4 k-mesh): 9 to 20 s each on 4 vCPUs (Intel Xeon), summing to 3.9 min.", "Our DFT code, r²SCAN+U single point, 29 runs (24 atoms, 32 k-points): 7 to 36 s each on 16 vCPUs, summing to 5.9 min.", "Our DFT code, r²SCAN+U DFPT permittivity and Born charges with their ground state (12 atoms, 4×4×4 k-mesh, further k-points of its own for the field's response): 9 s on 16 vCPUs (Intel Xeon).", "phonopy, phonon spectrum and thermal properties from given force constants (12 atoms): 4 s on 4 vCPUs (AMD EPYC).", "phonopy, phonon density of states from given force constants (12 atoms): 3 s on 4 vCPUs (AMD EPYC).", "Together these used 1.9 vCPU-hours."]}}